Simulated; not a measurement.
{"formula": "Na8OI3Br3", "space_group": "R-3m", "property": "effective masses", "method": {"name": "r²SCAN+rVV10 without spin–orbit coupling or phonons, as the bare bands' conductivity masses, averaged over each edge's carriers at 300 K", "program": "The DFT code and BoltzTraP2 26.3.1", "known_error": "We have no test on bands as narrow as its holes', whose masses depend strongly on the functional, and whose real carriers often hop as small polarons, while in our tests the electrons' masses of 12 semiconductors were 8% off HSE06's."}, "notes": ["A carrier's mass is the harmonic mean over directions.", "The distance to the next band is the least at one k-point, among the states within 0.1 eV of the edge.", "Spin–orbit coupling on its heavy atoms can change the masses markedly.", "The remaining notes are on the crystal's structure and ground state.", "The gap in r²SCAN+rVV10 is typically 20 to 30% too narrow, by our tests."], "values": {"electron_mass_mₑ": 0.39, "electron_masses_by_direction_mₑ": {"in the ab plane": 0.4, "along c": 0.39}, "electron_density_of_states_mass_mₑ": 0.39, "effective_density_of_conduction_states_at_300_K_per_cm3": 6e+18, "conduction_bottom_at": "Γ", "distance_to_the_next_conduction_band_eV": 0.95, "hole_mass_mₑ": 7.3, "hole_masses_by_direction_mₑ": {"in the ab plane": 15, "along c": 3.6}, "hole_density_of_states_mass_mₑ": 7.4, "effective_density_of_valence_states_at_300_K_per_cm3": 5.1e+20, "valence_top_at": "Γ", "distance_to_the_next_valence_band_eV": 0.01}, "structure": {"cell": {"a": 8.428, "c": 21.363}, "sites": [["Na", "6c", 0, 0, 0.2577], ["Na", "18h", 0.1306, 0.8694, 0.0608], ["O", "3a", 0, 0, 0], ["I", "9d", 0.5, 0, 0.5], ["Br", "9e", 0.5, 0, 0]], "relaxed_in": "r²SCAN+rVV10", "starting_structure": "a calculated one from the Alexandria database"}, "ground_state": {"method": "r²SCAN+rVV10", "program": "dft", "energy_above_hull_meV_per_atom": 54, "magnetic_order": "none"}, "run_times": {"this_property": ["r²SCAN+rVV10 single point with band energies, 6 runs (15 atoms, 3×3×3 k-mesh): from 5 s (bands at 22 k-points) to 63 s (bands at 320 k-points) on 16 vCPUs (Intel Xeon), summing to 2.5 min.", "BoltzTraP2, band interpolation and Boltzmann transport (15 atoms, 4 bands, 195 irreducible k-points): 6 s on 4 vCPUs (AMD EPYC).", "Together these used 40 vCPU-minutes."]}}